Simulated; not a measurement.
{"formula": "BiCdInBr6", "space_group": "P-31c", "property": "Bader charges", "method": {"name": "r²SCAN+rVV10, with Bader's analysis of the density", "program": "our DFT code", "known_error": "In our tests on over 100 crystals, our DFT code's and VASP's mean charges of an element differed by 0.01 e in the median, and by about 0.3 e at most, in perchlorates, where our DFT code's match a calculation with all the electrons."}, "notes": ["A Bader charge is not an oxidation state: in a salt it's usually smaller, and in an alloy it also counts how the atoms share the space.", "Our own script averages the atoms' charges, and gives any maximum of the density on a bond between two like atoms of a non-metal or metalloid to those atoms.", "The values leave out spin–orbit coupling.", "The remaining notes are on the crystal's structure and ground state.", "Without spin–orbit coupling, the gap in r²SCAN+rVV10 of a compound of Pb, Bi or Po can be far wider than the real one, as it is in PbTe and Bi₂Te₃.", "With spin–orbit coupling a gap in r²SCAN+rVV10 is usually too narrow, so it needn't be nearer the real one than the gap without."], "structure": {"cell": {"a": 7.234, "c": 13.844}, "sites": [["Bi", "2c", "1/3", "2/3", 0.25], ["Cd", "2d", "2/3", "1/3", 0.25], ["In", "2b", 0, 0, 0], ["Br", "12i", 0.0097, 0.3712, 0.6314]], "relaxed_in": "r²SCAN+rVV10", "starting_structure": "a calculated one from the Alexandria database"}, "values": {"mean_charges_e": {"Bi": 1.52, "Cd": 1.09, "In": 0.78, "Br": -0.57}, "mean_basin_volumes_Å3": {"Bi": 22.2, "Cd": 17.1, "In": 30.9, "Br": 39.5}}, "ground_state": {"method": "r²SCAN+rVV10", "program": "our DFT code", "energy_above_hull_meV_per_atom": 66, "magnetic_order": "none"}, "notes_on_the_results": {"notes": ["The basins leave out 2% of the cell, where the density is under 0.001 electrons per bohr³."]}, "run_times": {"this_property": ["Our DFT code, r²SCAN+rVV10 single point with Bader charges (18 atoms, 75 k-points): 9 s on 16 vCPUs (AMD EPYC)."]}}